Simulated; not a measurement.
{"formula": "Zr2MnRh", "space_group": "Fm-3m", "property": "Bader charges", "method": {"name": "r²SCAN, with Bader's analysis of the density", "program": "our DFT code", "known_error": "In our tests on over 100 crystals, our DFT code's and VASP's mean charges of an element differed by 0.01 e in the median, and by about 0.3 e at most, in perchlorates, where our DFT code's match a calculation with all the electrons."}, "notes": ["A Bader charge is not an oxidation state: in a salt it's usually smaller, and in an alloy it also counts how the atoms share the space.", "Our own script averages the atoms' charges, and gives any maximum of the density on a bond between two like atoms of a non-metal or metalloid to those atoms.", "Electrons between the atoms, as in an electride, count as an atom's unless the density has a maximum there.", "The remaining notes are on the crystal's structure and ground state.", "r²SCAN can give a metal moments that are too large, or that the real one lacks, and can choose the wrong order."], "structure": {"cell": {"a": 6.598}, "sites": [["Zr", "8c", 0.25, 0.25, 0.25], ["Mn", "4a", 0, 0, 0], ["Rh", "4b", 0.5, 0.5, 0.5]], "relaxed_in": "r²SCAN", "starting_structure": "a calculated one from the Alexandria database"}, "values": {"mean_charges_e": {"Zr": 1.31, "Mn": -0.66, "Rh": -1.95}, "mean_basin_volumes_Å3": {"Zr": 14.9, "Mn": 17.9, "Rh": 24.1}}, "ground_state": {"method": "r²SCAN", "program": "our DFT code", "energy_above_hull_meV_per_atom": 132, "magnetic_order": "ferromagnetic"}, "run_times": {"this_property": ["Our DFT code, r²SCAN single point with Bader charges (4 atoms, 14×14×14 k-mesh, spin-polarised): 54 s on 4 vCPUs (Intel Xeon)."]}}